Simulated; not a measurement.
{"fragment": "Al(CH3)2Cp", "formula": "AlC7H11", "abbreviations": {"Cp": "cyclopentadienyl, C5H5"}, "face": "RhAl(110)", "about": "Part of a network of reactions for the thermal atomic layer deposition of RhAl on itself. The slab was cut from the crystal at rev-vdW-DF2's lattice (a = 2.990 Å), and is 6.4 Å thick, with its lowest 50% of atoms held and Al and Rh outermost. In rev-vdW-DF2 it had the lowest surface energy of 8 endings of 5 low-index faces that aren't polar, each in its smallest cell, at chemical potentials midway between those of the film's equilibria with its two neighbouring solids. In rev-vdW-DF2's tests of this slab with Cl, CO and an adatom, a finer k-mesh than the energies' moved an energy of adsorption by up to 0.04 eV (2.3%), a wider cell (where the site was the same) by 0.009 eV (0.5%), and more held layers by 0.06 eV (3.7%), where the percentages are of those energies' mean size.", "method": "Plane-wave PAW DFT. rev-vdW-DF2 made the structures and vibrations, from starts that learned potentials proposed, and r²SCAN+rVV10, optB88-vdW and RPBE are single points on those structures. optB88-vdW is close kin to rev-vdW-DF2, so their agreement shows little, and RPBE has no dispersion, so it binds large fragments too weakly. A star marks what is adsorbed. Each fragment is alone in its cell on a clean face, where a film that grows is crowded and rough. Energies are electronic, with no zero-point energy unless they say so. The slab is Al32Rh32, with its lowest 32 atoms held, in a cell of 1.01 nm² by 25 Å, with a dipole correction. Its k-mesh is 2×2 shifted for structures and 3×3 for energies, which are extrapolated from a Gaussian smearing of 0.2 eV. Each energy had a search for lower electronic states. rev-vdW-DF2's also tested for a magnet, and the other methods have spin only where it found one. Free molecules and solids were relaxed in rev-vdW-DF2 too, in cells and meshes of their own, and each method has one cutoff for them and the slab. Atoms count as bonded within 1.22 times the sum of their covalent radii plus 0.1 Å, and hollows of different stacking aren't told apart. Wavenumbers are with the slab held still, so by the reduced mass the stretch of a bond to one of its atoms is too low, by up to about half where that atom is much the lighter.", "search": "The learned potential PET-MAD relaxed 112 starts, which were made by docking it at random sites. It then tried 96 changes to the lowest. Another learned potential relaxed 144 more starts. DFT relaxed 2 of the proposed structures.", "known_errors": ["Against 9 binding energies of H, O and small molecules on Ru, Rh and Ir, derived from measurements, the mean absolute error was 0.33 eV (29% of the mean size) in rev-vdW-DF2, 0.49 (43%) in r²SCAN+rVV10, 0.33 (29%) in optB88-vdW and 0.29 (25%) in RPBE. In rev-vdW-DF2, all of them were too strong. RPBE's error is mostly that of NH₃ and two alkanes, which it binds too weakly or not at all. In rev-vdW-DF2, 7 differences between them of over 0.2 eV (0.61 on average) were 25% off, and 100% had the right sign. So rev-vdW-DF2 missed our pass mark (0.2 eV and 25%, with differences under 50% off and 85% right in sign). Trends between faces are barely tested. No measured case had a halogen, a precursor or a large ligand, or was on Mo or a compound.", "In all 26 whole reactions that were checked against tabulated enthalpies (of metal halides, carbonyls and RuO₄), all four methods put the way from the gaseous precursor to the film too far uphill, by a mean 1.6 to 1.9 eV a molecule (47% to 57% of the mean size). Their spread doesn't show this error, and how it's shared among the steps is unknown.", "A random 75 early fragments were searched again, about three times as hard and from another seed. In rev-vdW-DF2 that found a state over 0.1 eV lower (3% of a mean formation energy) in 6 of them, by at most 0.8 eV. The larger ones among them had had about 50 to 65 starts on PET-MAD, where later ones have 112."], "first_starts_that_became_something_else_on_PET-MAD": {"Al(CH3)(Cp)* + CH3*": 4, "Al(CH3)2* + (Cp)*": 3, "Al(cyclo[CH3CHCHCHCHCH])(CH3)*": 1, "Al(cyclo[CH2CHCHCHCHCH])(CH3)* + H*": 1}, "adsorption_energy_eV": {"reaction": "Al(CH3)2Cp(g) → Al(CH3)2(Cp)*", "rev-vdW-DF2": -2.42, "r²SCAN+rVV10": -2.82, "optB88-vdW": -2.16, "RPBE": -0.51, "range": "2.31 eV, 117% of their mean size (0.66 eV without RPBE)", "signs": "agree"}, "formation_energy_eV": {"reaction": "Al(solid) + 7 CH4(g) → Al(CH3)2(Cp)* + 8.5 H2(g)", "rev-vdW-DF2": 4.63, "r²SCAN+rVV10": 5.06, "optB88-vdW": 4.68, "RPBE": 7.3, "range": "2.67 eV, 49% of their mean size (0.43 eV without RPBE)", "signs": "agree"}, "desorption": {"about": "Whole, by detailed balance with an ideal gas, assuming that every collision sticks with no barrier, on 15 sites a nm². It may react sooner. The adsorbate's atoms vibrate harmonically on a rigid slab, with imaginary modes and those under 50 cm⁻¹ raised to that, which understates the entropy of what is loosely bound.", "°C": [200, 300, 400], "rev-vdW-DF2_zero_point_change_on_adsorbing_eV": 0.0, "free_energy_of_adsorption_at_10_Pa_eV": {"rev-vdW-DF2": [-0.83, -0.5, -0.17], "r²SCAN+rVV10": [-1.23, -0.9, -0.57], "optB88-vdW": [-0.58, -0.24, 0.08]}, "log10_rate_constant_per_s": {"rev-vdW-DF2": [-5.0, -0.5, 2.5], "r²SCAN+rVV10": [-9.3, -4.1, -0.5], "optB88-vdW": [-2.3, 1.7, 4.4], "range": [7.0, 5.8, 4.9]}, "unbound_at_this_structure_or_too_weakly_bound_for_a_rate_in": ["RPBE"]}, "in_rev-vdW-DF2": {"bonded": "Al to 1 Al and 2 Rh; C to 1 Rh (×5); C to 1 Al", "bonds_to_the_slab_Å": {"Al1–Rh(s)": [2.5, 2.58], "Al1–Al(s)": [2.62], "C2–Rh(s)": [2.27], "C10–Al(s)": [2.31], "C12–Rh(s)": [2.26], "C14–Rh(s)": [2.25], "C16–Rh(s)": [2.26], "C18–Rh(s)": [2.25]}, "own_bonds_Å": {"Al1–C2": 2.25, "Al1–C6": 1.97, "Al1–C10": 2.2, "C10–C12": 1.51, "C12–C14": 1.43, "C14–C16": 1.48, "C10–C18": 1.51, "C16–C18": 1.43}, "bader_charge_e": -0.08, "bader_charges_e": {"Al1": 2.11, "C2": -0.47, "C6": -0.69, "C10": -0.68, "C12": -0.13, "C14": -0.14, "C16": -0.14, "C18": -0.12}, "work_function_eV": {"clean": 5.05, "with_it": 4.17}, "d_band_centre_of_the_bonded_atoms_when_clean_eV": -1.61, "largest_move_of_a_slab_atom_Å": 0.2, "wavenumbers_cm-1": "74 102 129 133 143 148 163 218 221 238 243 259 278 329 352 368 520 566 587 623 656 670 707 748 753 800 801 866 908 913 950 955 973 1035 1039 1148 1174 1183 1223 1287 1319 1356 1381 1396 1405 1429 2845 2866 2917 2931 2990 2992 2999 3068 3071 3082 3090", "poses_and_their_eV_above_it_on_the_structures_mesh": [["Al to 1 Al and 2 Rh; C to 1 Rh (×5); C to 1 Al", 0.0], ["Al to 2 Al and 2 Rh; C to 1 Rh (×2)", 0.41]], "structure_Å": "Al1 0.00 0.00 1.91; C2 0.89 2.04 2.23; H3 0.00 2.46 2.73; H4 1.39 1.35 2.95; H5 1.63 2.86 2.15; C6 -1.04 -0.15 3.57; H7 -1.95 0.46 3.51; H8 -0.49 0.16 4.47; H9 -1.37 -1.20 3.71; C10 1.86 -1.14 2.23; H11 1.56 -0.94 3.29; C12 3.28 -0.67 2.05; H13 3.61 0.28 2.48; C14 4.16 -1.80 2.02; H15 5.17 -1.80 2.43; C16 3.33 -3.03 2.02; H17 3.70 -3.97 2.43; C18 1.95 -2.64 2.06; H19 1.19 -3.29 2.49; Al(s) 1.51 -0.88 -0.04; Rh(s) -1.07 -0.85 -0.19; Rh(s) 0.66 1.62 0.01; Rh(s) 4.10 -0.90 -0.04; Rh(s) 2.43 -3.29 -0.04"}, "notes_on_the_results": {"doubts": ["It has a ring that lies on the slab, and holds its Al by only one carbon, so it's well on the way to splitting."]}, "run_times": ["a search for a fragment's poses with the learned potential PET-MAD (83 atoms): 941 s on 16 vCPUs (Intel Xeon).", "relaxations with a learned potential, and not DFT (83 atoms): 35 s on one shared H100.", "rev-vdW-DF2 relaxation of a slab, 3 runs (64 to 83 atoms): 21 to 143 s each on 16 vCPUs (AMD EPYC, Intel Xeon).", "rev-vdW-DF2 single point on a slab, with a search for lower electronic states, 3 runs (64 to 83 atoms): 12 to 160 s each on 16 vCPUs (AMD EPYC).", "r²SCAN+rVV10 single point on a slab, with a search for lower electronic states, 2 runs (64 to 83 atoms): 72 to 97 s each on 16 vCPUs (AMD EPYC).", "optB88-vdW single point on a slab, with a search for lower electronic states, 2 runs (64 to 83 atoms): 21 to 81 s each on 16 vCPUs (AMD EPYC, Intel Xeon).", "RPBE single point on a slab, with a search for lower electronic states, 2 runs (64 to 83 atoms): 18 to 57 s each on 16 vCPUs (AMD EPYC).", "rev-vdW-DF2 force constants of an adsorbate by finite differences in the DFT code, 4 runs (83 atoms): 266 to 670 s each on 16 vCPUs (AMD EPYC, Intel Xeon)."]}